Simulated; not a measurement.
{"formula": "La2RhGa2", "space_group": "C2/m", "property": "electric field gradients and quadrupole couplings", "method": {"name": "r²SCAN", "program": "dft", "known_error": "In our tests on 74 crystals, 83 quadrupole couplings of various elements lay typically 10% from the measured ones, and within 25% four times in five, though small ones can be far off."}, "notes": ["The gradients are for atoms at rest. Vzz is the tensor's principal value of largest size. A coupling is the size of eQVzz/h, for the isotope's tabulated quadrupole moment Q (Stone, IAEA, INDC(NDS)-0833, 2021). A site's number counts its element's sites in the structure's order."], "caution": "Some of these results are doubtful; see the notes after them.", "values": {"sites": {"La1": {"Vzz_1e21_V_per_m2": -7.48, "asymmetry": 0.98, "isotope": "139La", "quadrupole_coupling_size_MHz": 37.3, "highest_NQR_line_MHz": 7.16}, "La2": {"Vzz_1e21_V_per_m2": 9.65, "asymmetry": 0.28, "isotope": "139La", "quadrupole_coupling_size_MHz": 48.1, "highest_NQR_line_MHz": 10.2}, "Rh": {"Vzz_1e21_V_per_m2": 1.5, "asymmetry": 0.71}, "Ga1": {"Vzz_1e21_V_per_m2": 5.49, "asymmetry": 0.52, "Vzz_axis": "along c", "isotope": "69Ga", "quadrupole_coupling_size_MHz": 22.7, "highest_NQR_line_MHz": 11.9}, "Ga2": {"Vzz_1e21_V_per_m2": -1.48, "asymmetry": 0.96, "Vzz_axis": "along b", "isotope": "69Ga", "quadrupole_coupling_size_MHz": 6.12, "highest_NQR_line_MHz": 3.5}}}, "structure": {"cell": {"a": 10.837, "b": 4.594, "c": 10.594, "beta": 117.21}, "sites": [["La", "4i", 0.0812, 0, 0.3835], ["La", "4i", 0.3255, 0, 0.8223], ["Rh", "4i", 0.3459, 0, 0.1166], ["Ga", "4i", 0.091, 0, 0.9409], ["Ga", "4i", 0.3805, 0, 0.3812]], "relaxed_in": "r²SCAN", "starting_structure": "a calculated one from the Alexandria database"}, "ground_state": {"method": "r²SCAN", "program": "dft", "energy_above_hull_meV_per_atom": 63, "magnetic_order": "none"}, "notes_on_the_results": {"notes": ["By Löwdin's projections, Ga1's p orbital along the axis of Vzz holds 0.68 electrons, and the two across it 0.76 each on average; Ga2's p orbital along the axis of Vzz holds 0.80 electrons, and the two across it 0.77 each on average. These counts move charge from anions to cations, so they compare only between sites with like neighbours, and to about 0.03 electron. In our tests an imbalance of under 0.2 electron followed the gradient poorly.", "At La1, La2 and Rh, a coarser mesh of k-points may change the gradient by up to a quarter, or by 0.04 × 10²¹ V/m² where it is small.", "Where the asymmetry is near 1, Vzz's sign and axis say little."]}, "run_times": {"this_property": ["r²SCAN single point with electric field gradients, 2 runs (10 atoms): 29 s (1,920 k-points) and 30 s (960 k-points) on 16 vCPUs.", "r²SCAN single point (10 atoms, 450 k-points): 30 s on 16 vCPUs (Intel Xeon).", "Together these used 24 vCPU-minutes."]}}